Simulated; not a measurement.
{"formula": "Sr2CaSn5", "space_group": "Cmcm", "property": "plasma frequency and Fermi velocity", "method": {"name": "r²SCAN", "program": "The DFT code and BoltzTraP2 26.3.1", "known_error": "In our tests on 28 metals, its plasma frequencies missed the measured ones by 13% in the median and were mostly too high, most of all in the magnets Fe and FeSn, at 1.7 and 2.6 times the measured."}, "notes": ["BoltzTraP2 interpolated the bands from 535 irreducible k-points. The sums over the Fermi surface are at 300 K, without spin–orbit coupling. The plasma frequency is Drude's, unscreened. All electrons are taken to have one mean free path λ, which isn't calculated. Correlations that make electrons heavier are left out."], "values": {"plasma_frequency_eV": 2.77, "rms_fermi_velocity_1e5_m_per_s": 4.92, "resistivity_times_mean_free_path_1e-16_ohm_m2": 33.2, "lowest_plasma_frequency_eV": 2.16, "highest_plasma_frequency_eV": 3.06, "resistivity_times_mean_free_path_along_best_axis_1e-16_ohm_m2": 27.0, "resistivity_times_mean_free_path_along_worst_axis_1e-16_ohm_m2": 52.3}, "structure": {"cell": {"a": 10.621, "b": 8.553, "c": 10.745}, "sites": [["Sr", "8e", 0.2018, 0, 0], ["Ca", "4c", 0, 0.3486, 0.25], ["Sn", "4c", 0, 0.959, 0.25], ["Sn", "8f", 0, 0.3174, 0.5499], ["Sn", "8g", 0.1988, 0.7107, 0.25]], "relaxed_in": "r²SCAN", "starting_structure": "a calculated one from the Materials Project"}, "ground_state": {"method": "r²SCAN", "program": "dft", "energy_above_hull_meV_per_atom": 36, "magnetic_order": "none"}, "notes_on_the_results": {"notes": ["The plasma frequency is 3.06 eV along b, 3.00 along c and 2.16 along a, with a root mean square of 2.77. On their own k-mesh, these sums have 0.37 states per eV and atom at the Fermi level.", "The resistivity times λ is 27.0 × 10⁻¹⁶ Ω m² along b, 29.4 along c and 52.3 along a, with a harmonic mean of 33.2."]}, "run_times": {"this_property": ["r²SCAN single point with band energies, 7 runs (16 atoms, 96 k-points): from 15 s (bands at 32 k-points) to 54 s (bands at 320 k-points) on 16 vCPUs, summing to 4.3 min.", "BoltzTraP2, band interpolation and Boltzmann transport, 4 runs (16 atoms, 4 bands): from 2 s (32 irreducible k-points) to 3 s (535 irreducible k-points) on 4 vCPUs (Intel Xeon), summing to 10 s.", "Together these used 69 vCPU-minutes."]}}